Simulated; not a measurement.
{"formula": "Ba2Mg2MnF10", "space_group": "C2/m", "property": "lattice thermal conductivity", "of": {"temperature_K": 300}, "method": {"name": "harmonic phonons by finite displacements in r²SCAN+U", "program": "Our DFT code for the forces and phonopy 4.13 for the interpolation, with our own scripts for the force constants and sums", "known_error": "In our tests of r²SCAN, 11 of 136 crystals with a measured structure had an imaginary mode, and in 7 crystals whose lowest mode was at 20i to 73i cm⁻¹, VASP's lay within 9 cm⁻¹ of it."}, "notes": ["Wavevectors q are in the reciprocal axes of the conventional cell.", "The remaining notes are on the crystal's structure and ground state.", "In our tests on five chlorides and bromides, the gap in r²SCAN with a U was up to 1.5 eV too narrow. We have tested no fluoride, whose gap may be several eV too narrow.", "r²SCAN+U can choose the wrong magnetic order, or give one to a crystal that really has none."], "caution": "Some of these results are doubtful; see the notes after them.", "values": {"conductivity_W_per_m_K": null}, "structure": {"cell": {"a": 18.447, "b": 5.895, "c": 8.14, "beta": 111.19}, "sites": [["Ba", "4i", 0.1176, 0, 0.7242], ["Ba", "4i", 0.2141, 0, 0.3006], ["Mg", "4g", 0, 0.2442, 0], ["Mg", "4i", 0.3235, 0, 0.9909], ["Mn", "4i", 0.4245, 0, 0.556], ["F", "4e", 0.25, 0.25, 0], ["F", "4h", 0, 0.2617, 0.5], ["F", "4i", 0.0208, 0, 0.1757], ["F", "4i", 0.2692, 0, 0.7398], ["F", "4i", 0.363, 0, 0.2513], ["F", "4i", 0.4772, 0, 0.8289], ["F", "8j", 0.1091, 0.245, 0.0154], ["F", "8j", 0.1574, 0.2512, 0.4871]], "relaxed_in": "r²SCAN+U (U = 1.7 eV on Mn)", "starting_structure": "a calculated one from the Materials Project"}, "ground_state": {"method": "r²SCAN+U", "program": "our DFT code", "energy_above_hull_meV_per_atom": 0, "magnetic_order": "ferromagnetic", "kind_of_order_is_decided_in_this_method": false}, "notes_on_the_results": {"notes": ["No conductivity was calculated, since the Boltzmann equation needs every phonon to be real.", "There are imaginary modes at 1 of the 6 wavevectors that were calculated. The lowest calculated mode is 29i cm⁻¹ at the zone-boundary point q = (1, 0, 0). It has 74% of its kinetic energy on F and 25% on Ba. F moves furthest. So the crystal would distort at 0 K, unless zero-point motion prevents it. Heat can make such a structure stable, which harmonic phonons can't show.", "The remaining notes are on the crystal's structure and ground state.", "The magnetic order is undecided, since the lowest states are too close to rank with confidence.", "The gap depends on the order: in r²SCAN+U and on the same k-points, another state, with opposed spins and no net moment, has a gap that is 0.21 eV wider."]}, "run_times": {"this_property": ["Our DFT code, r²SCAN+U single point, 234 runs (spin-polarised): from 24 s (30 atoms, 48 k-points) to 84 s (60 atoms, 24 k-points) on 16 vCPUs (AMD EPYC), summing to 3.6 h.", "Our DFT code, PBEsol+U single point, 2 runs (30 atoms, spin-polarised): 26 s (24 k-points) and 49 s (120 k-points) on 4 vCPUs (Intel Xeon 6975P-C).", "Our DFT code, PBEsol+U relaxation (30 atoms, 24 k-points, spin-polarised, 6 steps): 26 s on 4 vCPUs (Intel Xeon 6975P-C).", "Our DFT code, PBEsol+U single point with band energies, 2 runs (30 atoms, 120 k-points, spin-polarised): 2.4 min (bands at 74 k-points) and 2.8 min (bands at 25 k-points) on 4 vCPUs.", "Our DFT code, PBEsol+U DFPT permittivity and Born charges with their ground state (30 atoms, 24 k-points, spin-polarised): 80 s on one H100 GPU.", "phonopy, phonon spectrum and thermal properties from given force constants (30 atoms): 19 s on 4 vCPUs (AMD EPYC).", "phonopy, phonon density of states from given force constants (30 atoms): 8 s on 4 vCPUs (AMD EPYC).", "Together these used 58 vCPU-hours and 80 s of an H100."]}}